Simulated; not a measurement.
{"formula": "Sr4Nb2O9", "space_group": "C2/c", "property": "refractive index and optical absorption", "method": {"name": "r²SCAN by independent particles, moved to HSE06's gap, without excitons, local fields, phonons or spin–orbit coupling", "program": "dft", "known_error": "In our tests on 54 crystals with direct gaps over 1.2 eV, it missed the refractive index measured below the gap by 3% on average, while Abbe numbers were about a quarter too high, and absorption near the edge was often only half the measured."}, "notes": ["The onsets share the error of HSE06's gap. In our tests on 35 oxides of early transition metals to which it gave over 4 eV, HSE06's gap was always wider than the measured one, mostly an edge of absorption, by 1.0 eV on average.", "Coordinates of k are in the reciprocal axes of the conventional cell.", "The remaining notes are on the crystal's structure and ground state.", "In a wide-gap oxide of Ti, V, Nb, Ta, Mo or W, the gap in r²SCAN is typically 0 to 15% below the measured edge of absorption, by our tests."], "caution": "The crystal's structure or ground state is in some doubt; see the notes after the results.", "structure": {"cell": {"a": 10.107, "b": 17.752, "c": 10.189, "beta": 109.99}, "sites": [["Sr", "4e", 0, 0.2432, 0.25], ["Sr", "4e", 0, 0.6121, 0.25], ["Sr", "8f", 0.1204, 0.2252, 0.6251], ["Sr", "8f", 0.1161, 0.4268, 0.1298], ["Sr", "8f", 0.1297, 0.0769, 0.1234], ["Nb", "4c", 0.25, 0.25, 0], ["Nb", "4e", 0, 0.9227, 0.25], ["Nb", "8f", 0.2476, 0.4216, 0.4981], ["O", "8f", 0.0821, 0.3128, 0.9738], ["O", "8f", 0.0972, 0.0048, 0.8924], ["O", "8f", 0.0979, 0.1476, 0.4162], ["O", "8f", 0.1133, 0.1655, 0.8788], ["O", "8f", 0.1357, 0.3482, 0.3751], ["O", "8f", 0.1417, 0.4913, 0.8977], ["O", "8f", 0.149, 0.075, 0.6669], ["O", "8f", 0.167, 0.4297, 0.6362], ["O", "8f", 0.2302, 0.2074, 0.1717]], "relaxed_in": "r²SCAN", "starting_structure": "a calculated one from the Alexandria database"}, "values": {"refractive_index_at_long_wavelengths": 2.01, "electronic_permittivity": 4.04, "refractive_index_at_589_nm": 2.06, "refractive_index_at_589_nm_by_polarisation": {"at 15° from a": 2.05, "along b": 2.06, "at 35° from c": 2.06}, "birefringence_at_long_wavelengths": 0.014, "birefringence_at_589_nm": 0.016, "abbe_number": 30, "onset_of_direct_absorption_at_1_per_μm_eV": 4.84, "onset_above_band_gap_eV": 0.32, "onset_of_direct_absorption_at_10_per_μm_eV": 5.26, "direct_absorption_at_589_nm_per_μm": 0, "efficiency_of_an_ideal_solar_cell_0.5_μm_thick_by_direct_absorption_percent": 0.0}, "ground_state": {"method": "r²SCAN", "program": "dft", "energy_above_hull_meV_per_atom": 8, "magnetic_order": "none"}, "notes_on_the_results": {"notes": ["Every transition is moved up by 1.02 eV, which makes the least direct gap 4.56 eV, as in HSE06. The band gap in HSE06 is 4.53 eV, and without phonons nothing is absorbed between the two.", "The transition across r²SCAN's least direct gap, at a point near k = (0.39, 1, −0.37), is forbidden or nearly so: its Kane energy 2|p|²/m is under 0.01 eV. The first transition at that point whose mean Kane energy is 1 eV or more lies 0.87 eV higher.", "The polarisations' onsets lie close together: their spread, from where one reaches 1 per μm to where all do, is 0.06 eV.", "Up to 12 eV, the mean ε₂, smoothed by 0.1 eV, has peaks of 5.8 at 6.7 eV and 4.5 at 10.0 eV.", "The remaining notes are on the crystal's structure and ground state.", "The crystal lies 8 meV per atom above another structure of this formula, one from the Materials Project in space group P6_3/m."]}, "run_times": {"this_property": ["HSE06 single point with band energies (60 atoms, 8 k-points, bands at 6 k-points): 72 s on 32 vCPUs (Intel Xeon).", "r²SCAN single point with independent-particle optics (60 atoms, 3×3×3 k-mesh, 541 bands, k·p interpolation between the k-points): 3.0 min on 16 vCPUs (Intel Xeon).", "r²SCAN single point with independent-particle optics (60 atoms, 3×3×3 k-mesh, 1 k-point for the optics, 224 empty bands): 72 s on 16 vCPUs (Intel Xeon).", "Together these used 1.8 vCPU-hours."]}}